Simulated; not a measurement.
{"formula": "Rb2MgThSe4", "space_group": "P2/m", "property": "refractive index and optical absorption", "method": {"name": "r²SCAN+rVV10 by independent particles, moved to HSE06's gap, without excitons, local fields, phonons or spin–orbit coupling", "program": "dft", "known_error": "In our tests on 54 crystals with direct gaps over 1.2 eV, it missed the refractive index measured below the gap by 3% on average, while Abbe numbers were about a quarter too high, and absorption near the edge was often only half the measured."}, "notes": ["The onsets share the error of HSE06's gap. In our tests on 150 semiconductors to which it gave 1 to 4 eV, HSE06 missed the measured gap by 0.3 eV on average, and was up to about 1 eV too narrow in ionic ones.", "The remaining notes are on the crystal's structure and ground state.", "The gap in r²SCAN+rVV10 is typically 20 to 30% too narrow, by our tests."], "caution": "Some of these results are doubtful; see the notes after them.", "values": {"refractive_index_at_long_wavelengths": 2.26, "electronic_permittivity": 5.11, "refractive_index_at_589_nm": 2.4, "refractive_index_at_589_nm_by_polarisation": {"nearly perpendicular to the ab plane": 2.3, "along b": 2.43, "at 7° from a": 2.46}, "birefringence_at_long_wavelengths": 0.11, "birefringence_at_589_nm": 0.152, "abbe_number": null, "onset_of_direct_absorption_at_1_per_μm_eV": 3.21, "onset_above_band_gap_eV": 0.58, "onset_of_direct_absorption_at_10_per_μm_eV": 3.58, "direct_absorption_at_589_nm_per_μm": 0, "efficiency_of_an_ideal_solar_cell_0.5_μm_thick_by_direct_absorption_percent": 3.0}, "structure": {"cell": {"a": 7.162, "b": 4.272, "c": 8.3, "beta": 107.67}, "sites": [["Rb", "1a", 0, 0, 0], ["Rb", "1e", 0.5, 0.5, 0], ["Mg", "1f", 0, 0.5, 0.5], ["Th", "1g", 0.5, 0, 0.5], ["Se", "2m", 0.2237, 0, 0.6905], ["Se", "2n", 0.2604, 0.5, 0.2984]], "relaxed_in": "r²SCAN+rVV10", "starting_structure": "a calculated one from the Alexandria database"}, "ground_state": {"method": "r²SCAN+rVV10", "program": "dft", "energy_above_hull_meV_per_atom": 37, "magnetic_order": "none"}, "notes_on_the_results": {"notes": ["Every transition is moved up by 0.39 eV, which makes the least direct gap 2.63 eV, as in HSE06. That is also its band gap.", "The transition across r²SCAN+rVV10's least direct gap, at Γ, is weak: its Kane energy 2|p|²/m is 0.02 eV, as a mean over polarisations. The first transition at that point whose mean Kane energy is 1 eV or more lies 0.83 eV higher.", "Direct absorption that is under 1 per μm, but can still matter in a thick piece, begins at the least direct gap of 2.63 eV.", "Some polarisation reaches 1 per μm at 3.15 eV, and at 3.54 eV all of them do, a spread of 0.39 eV. The first polarisation lies at 29° from a and the last along c, 80° apart.", "Up to 10 eV, the mean ε₂, smoothed by 0.1 eV, has peaks of 6.3 at 5.0 eV and 6.9 at 7.6 eV.", "The mean index rises by 0.1226 from 656 to 486 nm, for an Abbe number of 11.4, which doesn't count, since the crystal absorbs at or near those wavelengths.", "Sunlight (AM1.5G) offers 4.7 mA/cm² above the band gap of 2.63 eV, of which a film 500 nm thick on a mirror, with no reflection at its front, absorbs 1.4. With only the radiative loss of a perfect absorber with that gap, a film's efficiency would be 3.0%.", "Spin–orbit coupling, which is left out, narrows the least direct gap by 0.07 eV, and may move the onsets by as much."]}, "run_times": {"this_property": ["HSE06 single point with band energies (8 atoms, 48 k-points, bands at 6 k-points): 21 s on 16 vCPUs (Intel Xeon).", "r²SCAN+rVV10 single point with independent-particle optics (8 atoms, 72 k-points, 36-point k-mesh for the optics, 107 bands, k·p interpolation between the k-points): 62 s on 4 vCPUs (Intel Xeon).", "r²SCAN+rVV10 single point with independent-particle optics (8 atoms, 72 k-points, 1 k-point for the optics, 28 empty bands): 28 s on 4 vCPUs (Intel Xeon).", "Together these used 12 vCPU-minutes."]}}